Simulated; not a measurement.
{"formula": "Sr5AgO6", "space_group": "C2/m", "property": "band gap and magnetic moments under pressure", "method": {"name": "r²SCAN, from cells of slightly less and more volume with the shape and atoms relaxed, at 0 K", "program": "dft", "known_error": "In our tests of r²SCAN on nine mostly stiff crystals without moments, the gap's dE/d ln V was on average 1.0 eV from the measured one and its dE/dP 7 meV per GPa, though a soft crystal's error per GPa can be many times that, and those tests say nothing of a magnet's slopes."}, "notes": ["The remaining notes are on the crystal's structure and ground state.", "r²SCAN can choose the wrong magnetic order, or give one to a crystal that really has none."], "caution": "Some of these results are doubtful; see the notes after them.", "values": {"gap_slope_with_pressure_meV_per_GPa": -5.2, "gap_slope_with_log_volume_eV": 0.46, "least_direct_gap_slope_with_log_volume_eV": 0.44, "log_moment_slope_with_log_volume": 0.25, "hydrostatic_bulk_modulus_GPa": 89.0}, "structure": {"cell": {"a": 6.353, "b": 10.61, "c": 6.352, "beta": 112.22}, "sites": [["Ag", "2a", 0, 0, 0], ["Sr", "2d", 0, 0.5, 0.5], ["Sr", "4g", 0, 0.3361, 0], ["Sr", "4h", 0, 0.1616, 0.5], ["O", "4i", 0.2633, 0, 0.7289], ["O", "8j", 0.2371, 0.1623, 0.2406]], "relaxed_in": "r²SCAN", "starting_structure": "a calculated one from the Alexandria database"}, "ground_state": {"method": "r²SCAN", "program": "dft", "energy_above_hull_meV_per_atom": 78, "band_gap_eV": 0.6, "magnetic_order": "antiferromagnetic", "kind_of_order_is_decided_in_this_method": false}, "notes_on_the_results": {"notes": ["With 2% less and more volume (steps of 0.02 in ln V), and the shape and atoms relaxed, in the same magnetic order, the pressure changes by +1.87 and −1.69 GPa, which is a bulk modulus of 89.0 GPa. Each 1% of volume changes a by 0.40%, b by 0.28% and c by 0.40%, and the angles too.", "The r²SCAN gap changes by −10 meV when squeezed and by +9 meV when stretched, so dE/d ln V is 0.46 eV and dE/dP is −5.2 meV per GPa.", "The least direct gap changes by −10 meV when squeezed and by +8 meV when stretched, so its dE/d ln V is 0.44 eV and its dE/dP is −5.0 meV per GPa.", "The integral of the spin density's size, which is 0.10 μB per atom, changes by −0.50% when squeezed and by +0.51% when stretched, so d ln m/d ln V is 0.25.", "A slope of under 1 eV in the volume is within the method's error, so even its sign is unsure.", "The remaining notes are on the crystal's structure and ground state.", "The magnetic order is undecided, since the lowest states are too close to rank with confidence.", "The gap depends on the order: in r²SCAN and on the same k-points, another state, with a net moment of 1.0 μB per formula unit, has a gap that is 0.14 eV narrower.", "Without a U, the gap in r²SCAN of a compound with moments on an open d shell can be several times too narrow."]}, "run_times": {"this_property": ["r²SCAN relaxation in a fixed cell, 7 runs (24 atoms, 108 k-points, spin-polarised): from 22 s (1 step) to 55 s (4 steps) on 16 vCPUs (Intel Xeon), summing to 5.3 min.", "r²SCAN single point with band energies, 3 runs (24 atoms, 108 k-points, bands at 34 k-points, spin-polarised): 34 to 40 s each on 16 vCPUs (Intel Xeon), summing to 1.8 min.", "Together these used 1.9 vCPU-hours."]}}